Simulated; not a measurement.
{"formula": "FeCoSi2", "space_group": "Cm", "property": "magnetocrystalline anisotropy and orbital moments", "method": {"name": "r²SCAN with spin–orbit coupling, in the projected form, by second variation, summed by tetrahedra, without the spins' canting", "program": "dft", "known_error": "On 20 ferromagnetic metals in our tests, given their measured structures and orders, it had the measured easy direction for 16 and the anisotropy constant within a factor of two for 10, but another order can reverse its sign. r²SCAN has no unique form for spins that can tilt. On 60 random magnets with small cells, in the DFT code but with smearing, older PAW data and coarser k-meshes, the spin–orbit part in its multicollinear form, which we trust less, differed from the projected form's by a median of 21%, and had the other sign for 6."}, "notes": ["The anisotropy is for 0 K, and includes the dipolar energy. We haven't tested the orbital moments against measurements.", "The remaining notes are on the crystal's structure and ground state.", "r²SCAN puts the magnetic metals Cr, Fe and Co too low in energy beside many of their compounds, so one that has been made can seem unstable, most of all where that element is among its competing phases.", "r²SCAN can give a metal moments that are too large, or that the real one lacks, and can choose the wrong order."], "values": {"anisotropy_constant_MJ_per_m3": 0.0028, "anisotropy_energy_meV_per_magnetic_atom": 0.0004, "hard_axis": "[−0.07 0 1]", "direction_is_clear_of_the_k_point_error": false, "orbital_moments_μB": {"spins along [1 0 0.82]": {"Fe": 0.01, "Co": 0.017}, "spins along b": {"Fe": 0.011, "Co": 0.011}}}, "structure": {"cell": {"a": 8.264, "b": 2.699, "c": 3.936, "beta": 105.35}, "sites": [["Fe", "2a", 0, 0, 0], ["Co", "2a", 0.2339, 0, 0.6085], ["Si", "2a", 0.4937, 0, 0.4899], ["Si", "2a", 0.7382, 0, 0.1138]], "relaxed_in": "r²SCAN", "starting_structure": "a calculated one from the Alexandria database"}, "ground_state": {"method": "r²SCAN", "program": "dft", "energy_above_hull_meV_per_atom": 103, "magnetic_order": "antiferromagnetic"}, "notes_on_the_results": {"notes": ["In the calculated order, spins are parallel out to 2.70 Å, and opposed in all of the Co–Fe pairs at 2.77 Å and in none at 3.78 Å. The real crystal's pattern can be another.", "Spin–orbit coupling is added to the collinear state by second variation. In r²SCAN the spin moments within atomic spheres are Fe ±0.53, Co ±0.60 μB. The magnetic atoms are taken to be those of Fe and Co.", "The easiest direction comes out as [1 0 0.82]. Spins along b cost 0.0004 meV per magnetic atom more, and along [−0.07 0 1], the hardest, 0.0178. The barrier between the first two is K = 0.0028 MJ/m³, to within about 0.0028 from the k-points and how they are summed. K is too near its error, so which direction is easier isn't settled.", "In meV per magnetic atom, the energy along b less that along [1 0 0.82] is made of +0.0014 from spin–orbit coupling in second variation with smearing, +0.0001 from removing the smearing and −0.0012 from the dipolar fields between the atoms (without a sample's shape). Half the change in each element's spin–orbit energy is Fe +0.0018, Co −0.0008, Si +0.0002. That splits what two elements cause together equally between them, and would add up to the first part if second order were exact.", "Orbital moments are means over a site's atoms, projected on orthogonalised (Löwdin) atomic orbitals, in second variation, and positive where parallel to the atom's spin.", "The dipolar part is summed over the spin density of the run without spin–orbit coupling. It leaves out each atom's field on itself, taking an atom to be all the points that lie nearest to it. With touching spheres as the atoms, it would be −0.0010 meV per magnetic atom, in place of −0.0012.", "In its projected form, r²SCAN sees the spin density only along the direction that is being tested, so a tilt of the spins away from that direction has no exchange field. Symmetry lets the spins cant when they lie along some of these directions. The projected form leaves out the energy of that canting, which can exceed the whole anisotropy, and reverse its sign.", "The finest k-mesh has 3,600 points. The directions' energies are summed on it by tetrahedra, which have no smearing but converge more slowly with the k-mesh. The density, the spin and orbital moments and the elements' shares have a Gaussian smearing of 0.1 eV. The PAW data and the cutoff, of 561 eV, are the defaults of the DFT code.", "The remaining notes are on the crystal's structure and ground state.", "The crystal lies 103 meV per atom above another structure of this formula, one from the Materials Project in space group P2_1."]}, "run_times": {"this_property": ["r²SCAN single point (8 atoms, 450 k-points, spin-polarised): 29 s on 4 vCPUs (Intel Xeon).", "NumPy and SciPy, dipolar sum over the spin density: 2 s on 4 vCPUs (Intel Xeon).", "r²SCAN single point with force-theorem magnetic anisotropy, continued from the converged state (8 atoms, 450 k-points, 3,600-point k-mesh for the non-self-consistent bands, spin-polarised): 6.8 min on 4 vCPUs (Intel Xeon).", "Together these used 29 vCPU-minutes."]}}